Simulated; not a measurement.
{"formula": "NdTa7O19", "space_group": "P-6c2", "property": "electric field gradients and quadrupole couplings", "method": {"name": "r²SCAN", "program": "our DFT code", "known_error": "In our tests on 74 crystals, 83 quadrupole couplings of various elements lay typically 10% from the measured ones, and within 25% four times in five, though small ones can be far off."}, "notes": ["The gradients are for atoms at rest. Vzz is the tensor's principal value of largest size. A coupling is the size of eQVzz/h, for the isotope's tabulated quadrupole moment Q (Stone, IAEA, INDC(NDS)-0833, 2021). A site's number counts its element's sites in the structure's order.", "Spin–orbit coupling is left out, which can move the gradients at and beside Ta. In our tests it moved some heavy elements' by next to nothing, and Bi's in Bi₂Se₃ by over half.", "Any hyperfine field from the 4f moments of Nd is left out.", "The remaining notes are on the crystal's structure and ground state.", "Nd is calculated as trivalent, with its 4f electrons held in the core, so their moment and levels are left out. Its PAW file is pslibrary's, regenerated with an added f projector that was set by agreement with VASP.", "The gap in r²SCAN is usually too narrow, but the 4f levels that are left out, above all Pr's and Tb's, can really lie inside a wide gap, and make the real one narrower still.", "With spin–orbit coupling a gap in r²SCAN is usually too narrow, so it needn't be nearer the real one than the gap without.", "The ground state's values with spin–orbit coupling are our DFT code's without it, plus the changes that VASP finds in r²SCAN, since our DFT code can't add it with our PAW files that hold 4f electrons in the core."], "caution": "The crystal's structure or ground state is in some doubt; see the notes after the results.", "values": {"sites": {"Nd": {"Vzz_1e21_V_per_m2": null}, "Ta1": {"Vzz_1e21_V_per_m2": -3.52, "asymmetry": 0.0, "isotope": "181Ta", "quadrupole_coupling_size_MHz": 270, "highest_NQR_line_MHz": 57.8}, "Ta2": {"Vzz_1e21_V_per_m2": 31.2, "asymmetry": 0.23, "isotope": "181Ta", "quadrupole_coupling_size_MHz": 2394, "highest_NQR_line_MHz": 510}, "O1": {"Vzz_1e21_V_per_m2": -1.08, "asymmetry": 0.0, "Vzz_axis": "along c", "isotope": "17O", "quadrupole_coupling_size_MHz": 0.671, "highest_NQR_line_MHz": 0.201}, "O2": {"Vzz_1e21_V_per_m2": -2.83, "asymmetry": 0.0, "Vzz_axis": "along c", "isotope": "17O", "quadrupole_coupling_size_MHz": 1.75, "highest_NQR_line_MHz": 0.526}, "O3": {"Vzz_1e21_V_per_m2": -2.54, "asymmetry": 0.78, "Vzz_axis": "at right angles to c", "isotope": "17O", "quadrupole_coupling_size_MHz": 1.57, "highest_NQR_line_MHz": 0.432}, "O4": {"Vzz_1e21_V_per_m2": -2.06, "asymmetry": 0.65, "Vzz_axis": "at 76° to its shortest bond (to Ta)", "isotope": "17O", "quadrupole_coupling_size_MHz": 1.27, "highest_NQR_line_MHz": 0.357}, "O5": {"Vzz_1e21_V_per_m2": 2.85, "asymmetry": 0.43, "Vzz_axis": "at 13° to its shortest bond (to Ta)", "isotope": "17O", "quadrupole_coupling_size_MHz": 1.76, "highest_NQR_line_MHz": 0.512}}}, "structure": {"cell": {"a": 6.232, "c": 19.981}, "sites": [["Nd", "2a", 0, 0, 0], ["Ta", "2c", "1/3", "2/3", 0], ["Ta", "12l", 0.0266, 0.3345, 0.1561], ["O", "4g", 0, 0, 0.1319], ["O", "4h", "1/3", "2/3", 0.1677], ["O", "6k", 0.0431, 0.2896, 0.25], ["O", "12l", 0.0976, 0.3855, 0.057], ["O", "12l", 0.4205, 0.0874, 0.6536]], "relaxed_in": "r²SCAN", "starting_structure": "a measured one from the Crystallography Open Database"}, "ground_state": {"method": "r²SCAN", "program": "our DFT code", "energy_above_hull_meV_per_atom": 0, "magnetic_order_without_4f_moments": "none"}, "notes_on_the_results": {"notes": ["In 10²¹ V/m², Vzz comes out as −1.09 (asymmetry 0.00) at Nd. That isn't given as a value, since the 4f electrons are frozen as a round shell, which leaves out their own gradient.", "By Löwdin's projections, O2's p orbital along the axis of Vzz holds 1.71 electrons, and the two across it 1.63 each on average; O3's p orbital along the axis of Vzz holds 1.67 electrons, and the two across it 1.62 each on average; O5's p orbital along the axis of Vzz holds 1.59 electrons, and the two across it 1.68 each on average. These counts move charge from anions to cations, so they compare only between sites with like neighbours, and to about 0.03 electron. In our tests an imbalance of under 0.2 electron followed the gradient poorly.", "The remaining notes are on the crystal's structure and ground state.", "Learned potentials relaxed some other structures of this formula and put them higher, and DFT didn't calculate them, so one may still be lower.", "The ground state's band edges weren't searched for again with spin–orbit coupling, so its gap with that may be too wide."]}, "run_times": {"this_property": ["Our DFT code, r²SCAN single point with electric field gradients (54 atoms, 72 k-points): 31 s on 16 vCPUs (AMD EPYC).", "Our DFT code, r²SCAN single point (54 atoms, 72 k-points): 46 s on 16 vCPUs (AMD EPYC).", "Together these used 21 vCPU-minutes."]}}